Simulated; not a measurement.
{"formula": "Mn2O(PO4)", "space_group": "C2/c", "property": "orbital make-up of the electronic states", "method": {"name": "r²SCAN+U (U = 1.7 eV on Mn), with Löwdin's projections of the states", "program": "our DFT code", "known_error": "In our tests on eleven compounds of Cr to Ni, VASP's U, which acts on other orbitals than our DFT code's, gave the d states 1 to 9 points more of the valence edge, in one made the lowest empty state another band's, and moved the d states' centre up by up to 0.4 eV and the anion's p down by up to 0.6 in the five where those were compared, while another choice of orbitals often changes a share by 10 to 60% of itself."}, "notes": ["Our DFT code projects the states on free atoms' orbitals, made orthogonal by Löwdin's method, and our own script averages over energy, so counts and shares are approximate.", "A shell's centre is the mean energy of the middle 80% of its filled states, over all its element's atoms, and its marks are the means around their 10% and 90% points. Its count includes its share of the bonds, so a formally empty shell has one too.", "What a shell has below the lowest energy that is counted, as in the 2s bands of N, O and F, is left out, so its count can be short.", "Energies are from the valence-band top, and states are counted down to −12 eV. A shell may have gaps between its marks, so its centre is a mean and needn't be a level. Weight in a distant band can pull a mark far out, and the centre too.", "The U lowers the filled states of the shell that it acts on and raises the empty ones, so these figures depend on its size.", "The shares of the highest filled and the lowest empty state are means over any states that are degenerate with them. Those within 0.3 eV can differ, since a flatter band nearby can outweigh that state.", "The rest of the states lies in shells that aren't named, such as most elements' outer s, or in no orbital, as between the atoms. Most metals' empty p shells aren't projected on, so their neighbours' counts and shares take in part of that weight.", "The remaining notes are on the crystal's structure and ground state.", "In our tests on oxides of divalent Mn or Ni, the gap in r²SCAN with a U was mostly too narrow, by up to 1.8 eV.", "r²SCAN+U can choose the wrong magnetic order, or give one to a crystal that really has none."], "caution": "The crystal's structure or ground state is in some doubt; see the notes after the results.", "structure": {"cell": {"a": 8.055, "b": 7.564, "c": 7.064, "beta": 120.86}, "sites": [["Mn", "4a", 0, 0, 0], ["Mn", "4c", 0.25, 0.25, 0], ["P", "4e", 0, 0.369, 0.25], ["O", "4e", 0, 0.9008, 0.25], ["O", "8f", 0.0375, 0.2461, 0.0995], ["O", "8f", 0.1798, 0.4838, 0.3771]], "relaxed_in": "r²SCAN+U (U = 1.7 eV on Mn)", "starting_structure": "a calculated one from the Materials Project"}, "values": {"filled_shells": {"Mn 3d": {"electrons_per_atom": 5.0, "centre_eV": -3.35, "lower_mark_eV": -6.2, "upper_mark_eV": -0.9}, "P 3p": {"electrons_per_atom": 1.0, "centre_eV": -6.67, "lower_mark_eV": -8.0, "upper_mark_eV": -3.5}, "O 2p": {"electrons_per_atom": 5.1, "centre_eV": -4.33, "lower_mark_eV": -7.9, "upper_mark_eV": -1.8}}, "shares_within_0.3_eV_of_the_valence_band_top_percent": {"Mn 3d": 54, "O 2p": 42, "the rest": 4}, "shares_within_0.3_eV_of_the_conduction_band_bottom_percent": {"Mn 3d": 59, "O 2p": 34, "the rest": 7}, "shares_of_the_highest_filled_state_percent": {"Mn 3d": 51, "O 2p": 46, "the rest": 3}, "shares_of_the_lowest_empty_state_percent": {"Mn 3d": 61, "O 2p": 31, "P 3p": 1, "the rest": 8}}, "ground_state": {"method": "r²SCAN+U", "program": "our DFT code", "energy_above_hull_meV_per_atom": 21, "magnetic_order": "antiferromagnetic"}, "notes_on_the_results": {"notes": ["The remaining notes are on the crystal's structure and ground state.", "Another structure of this formula, one from the Materials Project in space group P-1, lies 20 meV per atom below the crystal.", "In rougher runs, whose k-points may differ, another magnetic order lies only 1.6 meV per Mn below the one that is given, and has a gap in r²SCAN+U that is about 0.3 eV wider.", "In its magnetic order, a distortion shifts atoms by up to 0.01 Å, which is averaged out in the structure that is given.", "The electrons with a U may settle in several states, and this is the lowest that a search found in this cell."]}, "run_times": {"this_property": ["Our DFT code, r²SCAN+U single point with density of states (32 atoms, 108 k-points, 500-point k-mesh for the density of states, spin-polarised): 11 min on 16 vCPUs (Intel Xeon)."]}}